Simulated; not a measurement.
{"material": "amorphous Al₀.₇Be₀.₃O₁.₁₆N₀.₁₃ on GaN", "family": "amorphous insulators on GaN and silicon carbide", "design": {"channel": "GaN", "host": "Al", "guest": "Be", "share": 0.3, "nitrogen": 0.1}, "what": "one cell of amorphous Al₀.₇Be₀.₃O₁.₁₆N₀.₁₃", "formula": "Al42Be18N8O69", "method": "Quenched from the melt with the learned potential PET-MAD, which also gave the vibrations, and relaxed with its cell in r²SCAN (our DFT code). The gap with vibrations is from one snapshot, so its difference from the gap at rest is noisy. A gap is at Γ. It passes over one filled level for every 20 anions, and up to as many empty ones that are spread over fewer than ten atoms. The optical permittivity is from r²SCAN in VASP.", "check_against_measurements": {"summary": "Barriers for holes were compared with 18 photoemission values from three groups, mostly of simple oxides on GaN. A change of insulator within one group's values was 0.63 eV off, against 1.03 eV for predicting no change, but among the metal oxides alone it was hardly better than predicting no change. Barriers for electrons failed the same check (1.6 eV off, no better than no change), and oxynitrides, the interface's own dipole and the other properties are unchecked.", "properties": {"barrier for holes": {"bar": "missed, with an error in a change of 0.63 eV, where 0.5 was allowed and predicting no change gives 1.03", "least_change_taken_as_resolved": "0.65 eV"}}, "failed": {"barrier for electrons": "an error in a change of 1.63 eV, against a bar of 0.50 and 1.60 for predicting no change"}}, "known_limit": "Against 12 measured cases on GaN and SiC, ten of this method's conduction edges were within about 0.8 eV, as often high as low. MgO's was about 3 eV too low, and that of an oxide of Al and Ti 1.5 eV too high. So a change in the barrier for electrons between insulators was no better than predicting none.", "caveats": ["By our own rule, a cell is partly crystallised if its cations' strongest Bragg peak is over half a perfect crystal's. Glassy ones have 0.15 to 0.4 of it, and some lie between.", "The hybrid's gaps of these glasses can miss those of real films by about 2 eV either way. Silica's is 9.9 eV against a measured 8.9 (Afanas'ev and Stesmans, 2000), and MgO's barriers on GaN are 2.3 eV for holes and 0.1 for electrons, against a measured 1.2 and 2.8 (Supardan and colleagues, 2019)."], "quench_ps": 14.4, "partly_crystallised": false, "gap_ev": {"r2scan": 3.819, "hse06": 4.771, "dielectric_dependent_pbe0": 6.721, "dielectric_dependent_pbe0_with_vibrations": 6.558}, "cations": {"Al": {"anions_around": 4.31, "median_bond_angstrom": 1.807}, "Be": {"anions_around": 3.333, "median_bond_angstrom": 1.593}}, "largest_force_left_ev_angstrom": 0.022, "structure_from_learned_potential": {"lattice_angstrom": [[11.795, 0.0, 0.0], [0.0, 11.795, 0.0], [0.0, 0.0, 11.795]], "sites_fractional": [["O", 0.9411, 0.5606, 0.9745], ["Al", 0.0299, 0.6775, 0.6469], ["O", 0.844, 0.7828, 0.9238], ["O", 0.1551, 0.7465, 0.6057], ["Al", 0.6051, 0.4816, 0.5889], ["O", 0.3442, 0.0771, 0.6195], ["Al", 0.2865, 0.7496, 0.6954], ["Al", 0.8161, 0.116, 0.7309], ["Be", 0.2557, 0.148, 0.6956], ["O", 0.2411, 0.7793, 0.8272], ["Be", 0.8308, 0.8885, 0.1929], ["O", 0.0299, 0.6836, 0.7922], ["O", 0.8346, 0.5415, 0.1708], ["O", 0.0966, 0.3559, 0.8022], ["Be", 0.2722, 0.3234, 0.3658], ["O", 0.635, 0.2079, 0.4168], ["Al", 0.3602, 0.8248, 0.4613], ["Be", 0.2568, 0.0005, 0.1557], ["Be", 0.1515, 0.7711, 0.4781], ["O", 0.3113, 0.8858, 0.2036], ["Al", 0.5419, 0.9767, 0.3862], ["O", 0.7271, 0.8236, 0.6691], ["Al", 0.5748, 0.1469, 0.8499], ["O", 0.2265, 0.3214, 0.2383], ["Be", 0.3459, 0.4988, 0.6476], ["O", 0.4709, 0.8454, 0.364], ["O", 0.5883, 0.5185, 0.7459], ["O", 0.7985, 0.3922, 0.8223], ["Al", 0.8282, 0.4682, 0.0351], ["O", 0.8109, 0.1253, 0.9994], ["O", 0.1224, 0.5496, 0.1683], ["O", 0.0494, 0.3161, 0.5567], ["Al", 0.1056, 0.1852, 0.5157], ["Be", 0.9992, 0.2826, 0.1434], ["O", 0.8668, 0.5365, 0.4083], ["Al", 0.9999, 0.0274, 0.1809], ["O", 0.7349, 0.0916, 0.6044], ["Al", 0.714, 0.5144, 0.8222], ["Al", 0.7612, 0.8673, 0.8074], ["O", 0.1079, 0.2577, 0.0562], ["Al", 0.0784, 0.5952, 0.0397], ["Be", 0.7936, 0.9002, 0.371], ["O", 0.7134, 0.1997, 0.8107], ["Al", 0.7152, 0.9462, 0.5709], ["Al", 0.3731, 0.303, 0.8813], ["Al", 0.9066, 0.6528, 0.8636], ["O", 0.6744, 0.608, 0.3146], ["O", 0.8916, 0.6871, 0.5711], ["O", 0.2845, 0.2417, 0.7803], ["O", 0.1901, 0.576, 0.9432], ["O", 0.7113, 0.1607, 0.1905], ["Al", 0.9583, 0.8231, 0.0261], ["O", 0.7334, 0.3719, 0.2757], ["O", 0.5174, 0.2335, 0.1981], ["O", 0.446, 0.0966, 0.3976], ["Al", 0.2006, 0.8756, 0.3121], ["O", 0.2327, 0.2059, 0.4431], ["Al", 0.5805, 0.5657, 0.0502], ["Be", 0.154, 0.7082, 0.8848], ["Al", 0.0405, 0.2969, 0.9297], ["Al", 0.0181, 0.2549, 0.71], ["Al", 0.3173, 0.5034, 0.9665], ["O", 0.7345, 0.9244, 0.1101], ["Al", 0.7162, 0.8015, 0.0254], ["O", 0.8419, 0.1999, 0.4073], ["O", 0.5141, 0.9895, 0.2168], ["O", 0.8676, 0.2426, 0.6545], ["O", 0.6523, 0.6965, 0.1078], ["O", 0.3109, 0.3553, 0.0116], ["O", 0.6954, 0.3537, 0.6084], ["O", 0.6889, 0.6134, 0.5609], ["O", 0.7237, 0.3394, 0.033], ["Al", 0.9705, 0.9537, 0.4189], ["Al", 0.4673, 0.1021, 0.1269], ["O", 0.7975, 0.626, 0.766], ["N", 0.1982, 0.4704, 0.3984], ["N", 0.3167, 0.1123, 0.1076], ["Be", 0.9299, 0.5722, 0.5141], ["O", 0.9779, 0.1704, 0.214], ["Al", 0.8645, 0.4472, 0.2852], ["O", 0.0752, 0.8502, 0.408], ["O", 0.1346, 0.9771, 0.2137], ["O", 0.3773, 0.8423, 0.6125], ["O", 0.5735, 0.4592, 0.1607], ["N", 0.8934, 0.9683, 0.2805], ["O", 0.369, 0.6216, 0.6997], ["O", 0.8463, 0.9189, 0.4953], ["N", 0.2546, 0.7275, 0.3977], ["O", 0.5764, 0.4497, 0.4349], ["O", 0.0746, 0.7424, 0.0023], ["Al", 0.7052, 0.0647, 0.0792], ["O", 0.0372, 0.5449, 0.576], ["Al", 0.7576, 0.6488, 0.4324], ["N", 0.456, 0.5754, 0.9627], ["Al", 0.5019, 0.2259, 0.3498], ["Al", 0.6235, 0.4746, 0.3], ["Be", 0.7675, 0.3193, 0.7171], ["O", 0.2349, 0.433, 0.6397], ["O", 0.5623, 0.955, 0.5423], ["O", 0.6434, 0.8549, 0.9068], ["Al", 0.6511, 0.3077, 0.1573], ["O", 0.9909, 0.3776, 0.2511], ["O", 0.027, 0.0929, 0.4317], ["O", 0.7097, 0.5465, 0.9666], ["O", 0.2743, 0.9509, 0.4281], ["O", 0.3464, 0.4421, 0.8205], ["Be", 0.4322, 0.891, 0.2426], ["Al", 0.2497, 0.2509, 0.1079], ["O", 0.9767, 0.972, 0.0353], ["Al", 0.8095, 0.2646, 0.9282], ["O", 0.5734, 0.0659, 0.0014], ["Al", 0.9183, 0.0575, 0.9188], ["O", 0.6892, 0.9879, 0.3693], ["Al", 0.7475, 0.2285, 0.5287], ["Al", 0.3183, 0.0864, 0.4709], ["Al", 0.7353, 0.1267, 0.331], ["O", 0.1254, 0.1466, 0.6592], ["O", 0.7857, 0.7687, 0.3402], ["N", 0.5232, 0.0164, 0.786], ["Al", 0.7657, 0.6747, 0.2114], ["Al", 0.1323, 0.439, 0.5358], ["Be", 0.9506, 0.1637, 0.3444], ["N", 0.8522, 0.9854, 0.8016], ["Al", 0.4574, 0.9747, 0.654], ["N", 0.9539, 0.1937, 0.8501], ["Be", 0.236, 0.5976, 0.3855], ["Be", 0.2245, 0.3688, 0.7548], ["Be", 0.7697, 0.6905, 0.6456], ["O", 0.9271, 0.3463, 0.023], ["Al", 0.4563, 0.5581, 0.8091], ["Be", 0.559, 0.9551, 0.897], ["O", 0.5082, 0.265, 0.8945], ["Be", 0.4577, 0.4123, 0.4687], ["Al", 0.1311, 0.437, 0.2594], ["O", 0.4516, 0.4521, 0.5897], ["O", 0.4037, 0.329, 0.3888], ["O", 0.867, 0.7722, 0.1357]]}, "structure_after_r2scan": {"lattice_angstrom": [[11.922, 0.123, -0.056], [0.123, 11.714, 0.094], [-0.056, 0.094, 11.685]], "sites_fractional": [["O", 0.9428, 0.5562, 0.9722], ["Al", 0.0284, 0.6821, 0.642], ["O", 0.8447, 0.7813, 0.9235], ["O", 0.1538, 0.7489, 0.605], ["Al", 0.6011, 0.4865, 0.5888], ["O", 0.3432, 0.0776, 0.6203], ["Al", 0.284, 0.7522, 0.6964], ["Al", 0.8113, 0.1141, 0.7272], ["Be", 0.2548, 0.1457, 0.6974], ["O", 0.2354, 0.7858, 0.8267], ["Be", 0.8327, 0.8799, 0.1992], ["O", 0.0277, 0.6861, 0.7884], ["O", 0.8356, 0.5368, 0.1712], ["O", 0.0867, 0.3522, 0.7998], ["Be", 0.273, 0.3261, 0.368], ["O", 0.6325, 0.21, 0.4161], ["Al", 0.3636, 0.8227, 0.4629], ["Be", 0.2587, 0.0031, 0.1521], ["Be", 0.1562, 0.7699, 0.4763], ["O", 0.3146, 0.8873, 0.2013], ["Al", 0.5413, 0.9748, 0.3852], ["O", 0.726, 0.8252, 0.6649], ["Al", 0.5757, 0.1474, 0.8475], ["O", 0.2298, 0.3233, 0.2382], ["Be", 0.3465, 0.4872, 0.6703], ["O", 0.4726, 0.8429, 0.365], ["O", 0.591, 0.5269, 0.7454], ["O", 0.7982, 0.392, 0.8217], ["Al", 0.8284, 0.467, 0.0351], ["O", 0.807, 0.1219, 0.9983], ["O", 0.1204, 0.5488, 0.1677], ["O", 0.0475, 0.3178, 0.5553], ["Al", 0.1052, 0.1858, 0.5148], ["Be", 0.0, 0.282, 0.1442], ["O", 0.8682, 0.531, 0.4104], ["Al", 0.9993, 0.025, 0.1804], ["O", 0.7306, 0.0934, 0.6007], ["Al", 0.716, 0.5174, 0.8212], ["Al", 0.7596, 0.8672, 0.8043], ["O", 0.1097, 0.2628, 0.0577], ["Al", 0.0799, 0.5906, 0.0349], ["Be", 0.7999, 0.901, 0.3734], ["O", 0.7119, 0.2023, 0.807], ["Al", 0.7135, 0.9488, 0.5628], ["Al", 0.3746, 0.3059, 0.8779], ["Al", 0.9084, 0.6526, 0.8612], ["O", 0.6808, 0.6081, 0.3171], ["O", 0.8877, 0.6849, 0.5656], ["O", 0.2812, 0.2417, 0.7831], ["O", 0.1919, 0.5759, 0.9383], ["O", 0.7092, 0.1591, 0.1917], ["Al", 0.9572, 0.8198, 0.0261], ["O", 0.7318, 0.3718, 0.2796], ["O", 0.5169, 0.2357, 0.1972], ["O", 0.445, 0.0968, 0.3962], ["Al", 0.2049, 0.8767, 0.3094], ["O", 0.231, 0.2069, 0.4436], ["Al", 0.5823, 0.5705, 0.0501], ["Be", 0.1527, 0.711, 0.8832], ["Al", 0.0355, 0.2936, 0.9308], ["Al", 0.0107, 0.2505, 0.709], ["Al", 0.3231, 0.5089, 0.9618], ["O", 0.7373, 0.9207, 0.1134], ["Al", 0.7202, 0.8004, 0.0255], ["O", 0.8392, 0.199, 0.4064], ["O", 0.516, 0.9888, 0.2182], ["O", 0.8644, 0.2411, 0.6522], ["O", 0.6553, 0.6969, 0.1087], ["O", 0.3123, 0.3598, 0.0072], ["O", 0.6931, 0.3568, 0.6069], ["O", 0.6877, 0.6156, 0.5599], ["O", 0.723, 0.3398, 0.0338], ["Al", 0.9742, 0.9529, 0.4208], ["Al", 0.4682, 0.1038, 0.1259], ["O", 0.7989, 0.6275, 0.7649], ["N", 0.1991, 0.4683, 0.3995], ["N", 0.3192, 0.1148, 0.1047], ["Be", 0.9315, 0.5687, 0.5143], ["O", 0.9742, 0.1686, 0.2112], ["Al", 0.8637, 0.4413, 0.2884], ["O", 0.0801, 0.85, 0.4044], ["O", 0.1369, 0.9798, 0.21], ["O", 0.3776, 0.843, 0.6153], ["O", 0.5747, 0.4629, 0.1618], ["N", 0.8953, 0.9657, 0.2815], ["O", 0.3666, 0.6241, 0.7018], ["O", 0.8521, 0.9196, 0.498], ["N", 0.2596, 0.7265, 0.3979], ["O", 0.5665, 0.459, 0.4349], ["O", 0.0732, 0.7395, 0.9995], ["Al", 0.7054, 0.0622, 0.0815], ["O", 0.0414, 0.5487, 0.5743], ["Al", 0.7631, 0.6504, 0.435], ["N", 0.4573, 0.5847, 0.9635], ["Al", 0.4994, 0.2271, 0.3499], ["Al", 0.6235, 0.4783, 0.3028], ["Be", 0.7629, 0.3186, 0.7177], ["O", 0.2331, 0.4284, 0.6456], ["O", 0.5598, 0.9548, 0.5427], ["O", 0.6455, 0.8539, 0.906], ["Al", 0.6496, 0.31, 0.1584], ["O", 0.9926, 0.3741, 0.2551], ["O", 0.0265, 0.0938, 0.4322], ["O", 0.7107, 0.5483, 0.9662], ["O", 0.2768, 0.9507, 0.4268], ["O", 0.3634, 0.4472, 0.8161], ["Be", 0.4343, 0.8896, 0.2419], ["Al", 0.2522, 0.2554, 0.106], ["O", 0.9749, 0.9685, 0.0356], ["Al", 0.8077, 0.2633, 0.9298], ["O", 0.5749, 0.064, 0.0022], ["Al", 0.9148, 0.0544, 0.9182], ["O", 0.6902, 0.9862, 0.3789], ["Al", 0.7447, 0.2324, 0.5269], ["Al", 0.3189, 0.0864, 0.4693], ["Al", 0.7325, 0.1262, 0.3339], ["O", 0.1247, 0.1463, 0.661], ["O", 0.7881, 0.7713, 0.3375], ["N", 0.5253, 0.0175, 0.7857], ["Al", 0.7687, 0.6711, 0.2118], ["Al", 0.1338, 0.4386, 0.5376], ["Be", 0.9476, 0.164, 0.3429], ["N", 0.8505, 0.9837, 0.7997], ["Al", 0.4584, 0.974, 0.6551], ["N", 0.9508, 0.1914, 0.8519], ["Be", 0.2389, 0.596, 0.3869], ["Be", 0.2068, 0.3533, 0.7498], ["Be", 0.7668, 0.6915, 0.6439], ["O", 0.9241, 0.342, 0.0249], ["Al", 0.4624, 0.5683, 0.8093], ["Be", 0.5615, 0.9562, 0.8994], ["O", 0.5077, 0.2636, 0.8957], ["Be", 0.4534, 0.4142, 0.4741], ["Al", 0.1299, 0.4358, 0.2606], ["O", 0.4504, 0.4499, 0.5971], ["O", 0.4025, 0.3291, 0.3942], ["O", 0.8706, 0.7662, 0.1368]]}, "run_times": ["r²SCAN and HSE06 on the channel's crystal in our DFT code (4 atoms): 11 s on 16 vCPUs (Intel Xeon).", "melt, quench and vibrations of the glass with PET-MAD, 6 runs (137 atoms): 1,790 to 4,891 s each on 4 vCPUs (AMD EPYC, Intel Xeon).", "r²SCAN relaxation of the glass in our DFT code, 6 runs (137 atoms): 186 to 353 s each on 16 vCPUs (Intel Xeon).", "levels of the glass in our DFT code, once with HSE06 and twice with dielectric-dependent PBE0, 6 runs (137 atoms): 240 to 416 s each on 16 vCPUs (Intel Xeon).", "melt and quench of the insulator on the channel with PET-MAD, 10 runs (314 atoms): 966 to 2,227 s each on 16 vCPUs (AMD EPYC, Intel Xeon).", "r²SCAN relaxation of the stack in our DFT code, 10 runs (404 atoms): 318 to 654 s each on 16 vCPUs (Intel Xeon)."]}